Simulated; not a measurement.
{"formula": "CuClF2", "space_group": "P-1", "property": "Bader charges", "method": {"name": "r²SCAN+rVV10, with Bader's analysis of the density", "program": "our DFT code", "known_error": "In our tests on over 100 crystals, our DFT code's and VASP's mean charges of an element differed by 0.01 e in the median, and by about 0.3 e at most, in perchlorates, where our DFT code's match a calculation with all the electrons."}, "notes": ["A Bader charge is not an oxidation state: in a salt it's usually smaller, and in an alloy it also counts how the atoms share the space.", "Our own script averages the atoms' charges, and gives any maximum of the density on a bond between two like atoms of a non-metal or metalloid to those atoms.", "The remaining notes are on the crystal's structure and ground state.", "Without a U, the gap in r²SCAN+rVV10 of a compound with moments on an open d shell can be several times too narrow.", "r²SCAN+rVV10 can choose the wrong magnetic order, or give one to a crystal that really has none."], "caution": "The crystal's structure or ground state is in some doubt; see the notes after the results.", "structure": {"cell": {"a": 3.462, "b": 5.223, "c": 7.409, "alpha": 90.88, "beta": 100, "gamma": 100.01}, "sites": [["Cu", "2i", 0.2504, 0.2495, 0.4982], ["Cl", "2i", 0.1175, 0.189, 0.0107], ["F", "2i", 0.2512, 0.5631, 0.3712], ["F", "2i", 0.2534, 0.9375, 0.627]], "relaxed_in": "r²SCAN+rVV10", "starting_structure": "a calculated one from the Alexandria database"}, "values": {"mean_charges_e": {"Cu": 1.38, "Cl": 0.02, "F": -0.7}, "mean_basin_volumes_Å3": {"Cu": 10.0, "Cl": 27.3, "F": 13.8}}, "ground_state": {"method": "r²SCAN+rVV10", "program": "our DFT code", "energy_above_hull_meV_per_atom": 92, "magnetic_order": "ferromagnetic", "kind_of_order_is_decided_in_this_method": false}, "notes_on_the_results": {"notes": ["The remaining notes are on the crystal's structure and ground state.", "The crystal's relaxation began in space group P1 with 8 atoms in the primitive cell, and ended within 0.03 Å of the higher symmetry of space group P-1.", "The magnetic order is undecided, since the lowest states are too close to rank with confidence.", "The gap depends on the order: in r²SCAN+rVV10 and on the same k-points, another state, with opposed spins and no net moment, has a gap that is 0.06 eV wider."]}, "run_times": {"this_property": ["Our DFT code, r²SCAN+rVV10 single point with Bader charges (8 atoms, 352 k-points, spin-polarised): 45 s on 16 vCPUs (Intel Xeon)."]}}